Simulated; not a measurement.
{"formula": "Mn3Co2", "space_group": "R-3m", "property": "orbital make-up of the electronic states", "method": {"name": "r²SCAN, with Löwdin's projections of the states", "program": "our DFT code", "known_error": "In our tests on 61 crystals, our DFT code and VASP agreed within 0.05 eV on a centre and 1 point on a share nine times in ten, but another choice of orbitals often changes a share by 10 to 60% of itself, and typically moves a centre by 0.1 eV, or by 0.3 for an early metal's d and 0.7 for a metal's p."}, "notes": ["Our DFT code projects the states on free atoms' orbitals, made orthogonal by Löwdin's method, and our own script averages over energy, so counts and shares are approximate.", "A shell's centre is the mean energy of the middle 80% of its filled states, over all its element's atoms, and its marks are the means around their 10% and 90% points. Its count includes its share of the bonds, so a formally empty shell has one too.", "Energies are from the Fermi level, and states are counted down to −12 eV. A shell may have gaps between its marks, so its centre is a mean and needn't be a level. Weight in a distant band can pull a mark far out, and the centre too.", "Densities of states are of both spins, and are converged to about 5%, except beside narrow peaks and in dips. Those at the Fermi level are averaged over about 0.1 eV, so beside a steep edge they take in its tail.", "The rest of the states lies in shells that aren't named, such as most elements' outer s, or in no orbital, as between the atoms. Most metals' empty p shells aren't projected on, so their neighbours' counts and shares take in part of that weight.", "The remaining notes are on the crystal's structure and ground state.", "r²SCAN puts the magnetic metals Cr, Fe and Co too low in energy beside many of their compounds, so one that has been made can seem unstable, most of all where that element is among its competing phases.", "r²SCAN can give a metal moments that are too large, or that the real one lacks, and can choose the wrong order.", "r²SCAN's large moments on Mn made several metals' volumes over 5% too large in our tests."], "caution": "The crystal's structure or ground state is in some doubt; see the notes after the results.", "values": {"filled_shells": {"Mn 3d": {"electrons_per_atom": 5.7, "centre_eV": -2.92, "lower_mark_eV": -4.6, "upper_mark_eV": -1.2}, "Co 3d": {"electrons_per_atom": 7.8, "centre_eV": -2.28, "lower_mark_eV": -4.3, "upper_mark_eV": -1.0}}, "states_at_the_fermi_level_per_eV_per_atom": 0.71, "mean_states_per_eV_per_atom_in_ranges_from_the_fermi_level": {"−1.5 to 0 eV": 1.06, "−0.3 to 0 eV": 0.48, "0 to 0.3 eV": 0.64, "0 to 1.5 eV": 0.67}, "shares_at_the_fermi_level_percent": {"Mn 3d": 51, "Co 3d": 25, "the rest": 23}, "states_at_the_fermi_level_per_eV_per_atom_of_its_element": {"Mn 3d": 0.6, "Co 3d": 0.45}}, "structure": {"cell": {"a": 4.126, "c": 12.548}, "sites": [["Mn", "3a", 0, 0, 0], ["Mn", "6c", 0, 0, 0.2037], ["Co", "6c", 0, 0, 0.4003]], "relaxed_in": "r²SCAN", "starting_structure": "a calculated one from the Alexandria database"}, "ground_state": {"method": "r²SCAN", "program": "our DFT code", "energy_above_hull_meV_per_atom": 85, "magnetic_order": "antiferromagnetic"}, "notes_on_the_results": {"notes": ["Within 1.5 eV of the Fermi level the density of states, per eV and atom and averaged over about 0.1 eV, is highest (2.06) at −1.20 eV. Within 1.5 eV of the Fermi level it is lowest (0.34) at +0.85 eV.", "The remaining notes are on the crystal's structure and ground state.", "The crystal's relaxation moved far from the starting structure.", "The crystal's relaxation began in space group C2/m with 5 atoms in the primitive cell, and ended within 0.03 Å of the higher symmetry of space group R-3m.", "Against the structure on which the magnetic orders were first compared, the lowest one's relaxation strains the crystal by up to 2.6% and shifts atoms by up to 0.15 Å."]}, "run_times": {"this_property": ["Our DFT code, r²SCAN single point with density of states (10 atoms, 500 k-points, 2,888-point k-mesh for the density of states, spin-polarised): 56 s on 16 vCPUs (AMD EPYC)."]}}